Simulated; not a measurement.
{"formula": "DyMgAg", "space_group": "P-62m", "property": "Bader charges", "method": {"name": "r²SCAN, with Bader's analysis of the density", "program": "our DFT code", "known_error": "In our tests on ten compounds of lanthanides with 4f in the core, our DFT code's charge on the lanthanide was 0.03 to 0.08 e higher than VASP's, and no other element's differed by more."}, "notes": ["Sites are numbered by element in the order of the structure's list, and are given only where an element's atoms differ by 0.05 e or more.", "A Bader charge is not an oxidation state: in a salt it's usually smaller, and in an alloy it also counts how the atoms share the space.", "Our own script averages the atoms' charges, and gives any maximum of the density on a bond between two like atoms of a non-metal or metalloid to those atoms.", "Electrons between the atoms, as in an electride, count as an atom's unless the density has a maximum there.", "The remaining notes are on the crystal's structure and ground state.", "Dy is calculated as trivalent, with its 4f electrons held in the core, so their moment and levels are left out. Its PAW file is pslibrary's, regenerated with an added f projector that was set by agreement with VASP."], "values": {"mean_charges_e": {"Dy": 1.39, "Mg": 1.26, "Ag": -2.65}, "charges_of_unlike_sites_e": {"Ag1": -3.01, "Ag2": -2.47}, "mean_basin_volumes_Å3": {"Dy": 20.4, "Mg": 9.2, "Ag": 40.0}}, "structure": {"cell": {"a": 7.607, "c": 4.167}, "sites": [["Dy", "3f", 0.4143, 0, 0], ["Mg", "3g", 0.756, 0, 0.5], ["Ag", "1a", 0, 0, 0], ["Ag", "2d", "1/3", "2/3", 0.5]], "relaxed_in": "r²SCAN", "starting_structure": "a calculated one from the Materials Project"}, "ground_state": {"method": "r²SCAN", "program": "our DFT code", "energy_above_hull_meV_per_atom": 0, "magnetic_order_without_4f_moments": "none"}, "run_times": {"this_property": ["Our DFT code, r²SCAN single point with Bader charges (9 atoms, 588 k-points): 30 s on 4 vCPUs (AMD EPYC)."]}}